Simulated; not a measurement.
{"material": "amorphous Sb₃₆Se₆₄", "family": "infrared chalcogenide glasses", "design": {"base": "Se", "second": "Sb", "second_percent": 36, "third": null, "third_percent": 0, "fourth": null, "fourth_percent": 0}, "nominal_atomic_percent": {"Sb": 36.0, "Se": 64.0}, "method": "One cell of this glass. A learned potential (a NEP) made a melt of about 100 atoms at 1400 K. The DFT code then cooled it on r²SCAN+rVV10's own forces, from 1200 to 300 K at 14 K/ps under 0.3 GPa, at Γ, with large-core PAW datasets, a cutoff of 300 eV, a smearing of 0.15 eV, steps of 10 fs and a loose convergence of the electrons. It then relaxed the atoms and the volume at 0 K, with its usual datasets. One cell's values scatter about the glass's. The load was chosen to bring six trial glasses near their measured densities when a learned potential cooled them. So fast a quench leaves more disorder than a real glass has, and the composition may really crystallise or unmix. The DFT code calculated the cells in r²SCAN+rVV10 at Γ, without spin. A cell counts as relaxed if no force is over 0.15 eV/Å. A learned potential proposes how the ions follow a strain or a field, and directions in which it slides are pinned. That can leave one cell's modulus a fifth too high. The moduli are Voigt's averages, an upper bound. Neighbours are counted within 0.4 Å of the sum of their covalent radii but not across four-membered rings, and their means are over the atoms. The mean bond length averages each kind of bond's median. The formation energy is from the elements' crystals, in the same build and at the same cutoff but on their own k-meshes, with no correction. The electrons' responses are plain r²SCAN's. ε∞ and the Born charges are by perturbation theory, on a shifted 2×2×2 mesh. The spectrum is the DFT code's, of independent electrons on a 2×2×2 mesh, with the empty bands raised by HSE06's shift. Tauc's line is fitted where α is 100,000 to 400,000 per cm. The index is at 1550 nm, from that spectrum alone. The index leaves out the defects' absorption, below the Tauc gap or under 0.25 eV in r²SCAN. From that cut up to the foot of the range of Tauc's fit, or to 0.2 eV above the cut if that is higher, ε₂ is capped by a curve of Tauc's form, (1 − cut/E)², which is scaled to meet the spectrum there, so that ε₂ falls to zero with no step. That shape is a choice. The cut, and the share of ε₂ that the cap keeps, are the whole glass's. A nearly gapless cell's index can be a fifth from the others'. In plain r²SCAN this cell's gap is 1.41 eV at Γ, but 1.27 eV on the spectrum's mesh, so a gap at Γ overstates its band gap.", "check_against_measurements": "None of these values has been checked against measurements.", "atoms_in_the_cell": {"Sb": 36, "Se": 64}, "density_g_per_cm3": 4.982, "youngs_modulus_gpa": null, "mean_coordination": 2.4, "mean_bond_length_angstrom": 2.596, "formation_energy_ev_per_atom": -0.164, "static_dielectric_constant": 16.463, "refractive_index": 2.999, "tauc_gap_ev": 1.611, "bulk_modulus_gpa": null, "shear_modulus_gpa": null, "electronic_dielectric_constant": 9.043, "hse06_gap_between_levels_at_gamma_ev": 1.831, "failures": [], "structure_relaxed_by_dft": {"cubic_cell_side_angstrom": 14.652, "positions_angstrom": {"Sb": [[9.359, 12.031, 2.361], [0.346, 14.312, 5.439], [5.496, 7.782, 11.717], [14.467, 10.478, 4.898], [5.269, 1.652, 4.897], [14.32, 14.4, 9.272], [3.987, 3.754, 12.347], [13.107, 13.648, 2.491], [11.606, 6.113, 13.573], [7.842, 7.376, 8.607], [2.127, 14.051, 12.427], [2.959, 10.592, 10.114], [10.834, 1.831, 10.505], [14.25, 7.456, 7.368], [3.787, 9.822, 14.511], [10.006, 8.224, 3.331], [11.52, 13.824, 6.071], [10.922, 3.268, 6.486], [11.769, 10.419, 10.632], [13.256, 5.274, 2.667], [0.531, 3.572, 6.863], [9.566, 12.991, 9.425], [13.977, 9.64, 13.675], [5.289, 13.874, 10.281], [6.656, 4.325, 6.684], [11.307, 10.032, 6.484], [2.569, 8.033, 3.47], [1.002, 3.482, 0.252], [10.476, 2.456, 2.798], [6.395, 7.03, 2.384], [7.846, 4.392, 12.478], [6.136, 11.102, 7.759], [5.567, 13.012, 2.843], [14.428, 5.414, 11.139], [12.862, 0.764, 13.636], [6.938, 1.216, 0.229]], "Se": [[5.043, 4.905, 3.184], [14.109, 13.395, 0.065], [1.582, 12.306, 4.405], [10.239, 9.631, 12.532], [5.645, 2.043, 7.428], [8.592, 12.289, 14.502], [8.42, 6.243, 3.896], [2.806, 2.731, 4.719], [10.114, 2.84, 12.76], [5.411, 5.72, 13.394], [8.79, 14.461, 13.672], [12.345, 4.124, 0.461], [12.447, 7.923, 5.473], [3.454, 7.529, 1.057], [0.568, 5.834, 5.603], [1.406, 5.422, 13.204], [0.457, 9.271, 2.678], [8.659, 9.601, 1.575], [3.544, 2.837, 0.088], [5.178, 14.046, 14.288], [4.16, 10.081, 3.83], [6.191, 9.308, 13.677], [12.153, 1.211, 7.521], [8.285, 4.44, 0.443], [1.603, 1.047, 3.615], [5.89, 8.579, 4.428], [3.246, 0.869, 10.641], [4.886, 9.134, 8.803], [10.041, 5.884, 8.55], [2.577, 8.977, 12.337], [9.265, 6.567, 0.087], [12.871, 7.759, 0.46], [0.459, 1.55, 12.455], [4.11, 12.735, 8.265], [0.666, 12.533, 10.866], [11.988, 11.339, 2.566], [9.219, 12.902, 6.869], [6.258, 2.356, 12.043], [7.494, 11.5, 9.962], [14.138, 2.951, 10.35], [10.823, 8.822, 8.736], [9.458, 1.594, 5.076], [1.32, 9.324, 6.675], [3.741, 14.258, 1.496], [7.414, 0.19, 2.617], [4.48, 5.248, 5.445], [4.801, 13.804, 5.189], [10.897, 0.107, 1.689], [1.137, 5.024, 2.385], [13.1, 12.53, 7.851], [11.799, 11.107, 13.595], [8.065, 7.722, 11.152], [4.352, 11.974, 11.844], [6.084, 5.467, 8.924], [9.085, 9.758, 5.231], [13.738, 8.773, 11.249], [2.502, 4.136, 8.528], [11.865, 14.207, 11.589], [1.663, 0.261, 7.567], [1.822, 6.128, 9.522], [8.576, 0.67, 9.809], [9.217, 3.632, 8.515], [13.213, 4.403, 8.467], [12.85, 2.85, 3.766]]}}, "notes_on_the_results": {"why_null": "Values of youngs_modulus_gpa, bulk_modulus_gpa and shear_modulus_gpa that aren't known to be sound are left out."}, "run_times": ["melt and quench on a learned NEP in LAMMPS, and an anneal on PET-MAD-S 1.6, of which only 4 hot melts are used here, 6 runs (100 atoms): 905 to 1,521 s each on 4 vCPUs (AMD EPYC).", "r²SCAN+rVV10 dynamics in the DFT code, for one of a quench's four stages, 16 runs (100 atoms): 179 to 286 s each on one H100.", "r²SCAN+rVV10 relaxation, 4 runs (100 atoms): 198 to 259 s each on 8 vCPUs (Intel Xeon).", "r²SCAN optical spectrum and HSE06 levels in the DFT code, 4 runs (100 atoms): 306 to 359 s each on 16 vCPUs (Intel Xeon).", "r²SCAN+rVV10 elastic constants in the DFT code, with the ions' moves proposed by the learned potential PET-MAD-S 1.6, 4 runs (100 atoms): 177 to 459 s each on 16 vCPUs (AMD EPYC, Intel Xeon).", "r²SCAN response to a field in the DFT code, 4 runs (100 atoms): 21 to 33 s each on one H100.", "r²SCAN+rVV10 force constants in the DFT code, along moves proposed by the learned potential PET-MAD-S 1.6, 4 runs (100 atoms): 114 to 183 s each on 16 vCPUs (AMD EPYC)."]}